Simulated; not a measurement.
{"formula": "Mg2NiSn2", "space_group": "C2/m", "property": "optical response and colour of a metal", "method": {"name": "r²SCAN", "program": "dft", "known_error": "In our tests on 21 metals, its reflectance near 633 nm missed the measured one by 4 percentage points in the median, but by 19 to 28 in copper, TiN and AuAl₂, and in an earlier test by 38 in VN."}, "notes": ["The spectrum is that of independent particles, without local fields or spin–orbit coupling. The free electrons' damping isn't calculated, but taken as 0.1 eV. The transitions between bands are smeared by 0.1 eV, and their lifetimes, which would smooth peaks and dips, are left out.", "A reflectance is a flat surface's at normal incidence, and the colour is that of its mirror reflection in daylight. They and ε are means over polarisations. The film is free-standing and has that mean ε, and the sunlight is AM1.5G. The sphere is far smaller than the wavelength, and a value for a range is a mean over photon energy. The dip is the lowest clear local minimum from 390 to 750 nm, and its place is only rough.", "The lowest plasmon is taken as the first energy at which ε₁ rises through zero with an ε₂ under 2, or under 5 if that zero is sharp. The strongest peak of energy loss can lie far higher. Over 8 eV ε₁ often grazes zero, so the plasmon can be many eV wide, and another zero could have counted. Its energy hasn't been tested against measurement.", "The remaining notes are on the crystal's structure and ground state.", "r²SCAN puts grey tin, the reference for Sn, about 0.1 eV per atom too far below white tin, the metal (against the real difference in Mehl et al., arXiv:2010.07168). So a metal's formation energy can be about 0.1 eV too high for each Sn atom, as our fit to measured intermetallics also finds, with a wide scatter. That changes its energy above the hull only where elemental Sn is a competing phase."], "structure": {"cell": {"a": 9.848, "b": 4.133, "c": 10.233, "beta": 98.2}, "sites": [["Mg", "4i", 0.0873, 0, 0.1846], ["Mg", "4i", 0.4043, 0, 0.3404], ["Ni", "4i", 0.1971, 0, 0.818], ["Sn", "4i", 0.3001, 0, 0.6018], ["Sn", "4i", 0.3622, 0, 0.0457]], "relaxed_in": "r²SCAN", "starting_structure": "a guess, made by putting other elements into a known structure and scaling its cell"}, "values": {"unscreened_plasma_energy_of_free_electrons_eV": 3.98, "least_unscreened_plasma_energy_over_polarisations_eV": 3.46, "polarisation_of_plasmon_and_onset": "in the direction in which the crystal conducts best", "lowest_plasmon_eV": 13.82, "interband_onset_eV": null, "reflectance_percent": {"450 nm": 58, "550 nm": 59, "633 nm": 56, "650 nm": 55}, "permittivity_at_633_nm": {"ε1": 7.1, "ε2": 28}, "dip_in_reflectance": {"wavelength_nm": 740, "reflectance_percent": 52}, "interband_ε2": {"0.5 eV": 45, "0.75 eV": 36, "1 eV": 30, "1.25 eV": 25, "1.5 eV": 23, "2 eV": 28, "3 eV": 19, "5 eV": 6.4}, "colour_CIELAB": {"L*": 81, "a*": -1, "b*": 1, "C*": 1}, "sunlight_absorbed_by_an_opaque_piece_percent": 42, "daylight_through_a_10_nm_film_percent": 16, "width_of_hyperbolic_range_eV": 0.0, "absorption_of_a_small_sphere_in_water_um2_per_um3": {"400 to 700 nm": 11, "700 to 1350 nm": 5.2}, "mean_interband_ε2_from_800_to_2500_nm": 31}, "ground_state": {"method": "r²SCAN", "program": "dft", "energy_above_hull_meV_per_atom": 44, "magnetic_order": "none"}, "notes_on_the_results": {"notes": ["The free electrons' plasma energy is 3.98 eV (4.7 along b, 3.7 nearly perpendicular to the ab plane and 3.5 at 4° from a). The plasmon is given for light polarised in the direction in which the crystal conducts best. That polarisation's ε₁ first rises through zero at 1.09 eV, but with an ε₂ of 23 that is too damped to count as a plasmon. The lowest zero that is sharp, or has little loss, is the plasmon at 13.82 eV.", "Up to 8 eV, the mean ε₂ of the transitions between bands has a local peak of 28 at 2.1 eV. For light polarised in the direction in which the crystal conducts best, the ε₂ of the transitions between bands is already over 1 at 0.3 eV, the lowest energy that is looked at, so no onset is given. A clear window, in which it stays under 1 just above the plasmon, is looked for only where the plasmon lies under 5 eV.", "At 633 nm, depending on the polarisation, the reflectance runs from 54 to 57%, a contrast of 3 points.", "The absorption of a small sphere of it in water has no strong, clear peak between 0.5 and 5 eV, but rises to 71 μm² per μm³ by 5 eV. The sphere's plasmon needs ε₁ near −3.5 and a small ε₂.", "From 0.76 eV to 1.62 eV, ε₁ is negative for one polarisation and positive for another, and that is the widest of several such stretches. But to count as hyperbolic it has to be larger in size than ε₂ in both, and no such range is 0.05 eV wide. Within that stretch it comes nearest at 1.10 eV, where ε is −9.0 + 34i at 35° from c and 6.9 + 26i at 27° from a.", "The remaining notes are on the crystal's structure and ground state.", "The crystal's relaxation began in space group P-1 with 10 atoms in the primitive cell, and ended within 0.03 Å of the higher symmetry of space group C2/m."]}, "run_times": {"this_property": ["r²SCAN single point with independent-particle optics (10 atoms, 308 k-points, 137 bands, k·p interpolation between the k-points): 55 s on 16 vCPUs (AMD EPYC)."]}}